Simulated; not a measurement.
{"formula": "KNiIO6", "space_group": "P312", "property": "band gap", "method": {"name": "HSE06, without phonons or spin–orbit coupling, but for the values that name the coupling", "program": "dft", "known_error": "In our tests on eight compounds of Cr, Fe, Co or Ni without moments, HSE06's gap was always wider than the measured one, by 0.5 to 2.3 eV, about as much as it lay above plain r²SCAN's."}, "notes": ["If this gap lies between the filled and the empty d levels of Ni, HSE06 may overstate it, since in pyrite it sets such levels over 1 eV farther apart than GW does (Zhang and Jiang, 2021, Front. Chem. 9, 747972).", "HSE06's band edges were sought on its k-mesh, at points where the ground state's bands lie at or near their edges, and where its own levels pointed to a narrower gap. So a place that symmetry doesn't fix is usually taken from those bands, and is only rough.", "The change that spin–orbit coupling makes to the gap is from HSE06 made self-consistent with it.", "Coordinates of k are in the reciprocal axes of the conventional cell."], "values": {"band_gap_eV": 3.28, "gap_type": "indirect, but nearly direct", "valence_top_at": "K", "conduction_bottom_at": "near k = (0.67, −0.33, 0.19)", "least_direct_gap_eV": 3.29, "least_direct_gap_at": "near k = (0.67, −0.33, 0.1)", "band_gap_with_spin_orbit_eV": 3.25, "least_direct_gap_with_spin_orbit_eV": 3.26}, "structure": {"cell": {"a": 4.954, "c": 6.076}, "sites": [["K", "1a", 0, 0, 0], ["Ni", "1d", "1/3", "2/3", 0.5], ["I", "1f", "2/3", "1/3", 0.5], ["O", "6l", 0.0028, 0.3769, 0.6733]], "relaxed_in": "r²SCAN", "starting_structure": "a calculated one from the Materials Project"}, "ground_state": {"method": "r²SCAN", "program": "dft", "energy_above_hull_meV_per_atom": 0, "band_gap_eV": 1.77, "band_gap_with_spin_orbit_eV": 1.74, "magnetic_order": "none"}, "notes_on_the_results": {"notes": ["At their nearest, the two edges' k-points lie 0.20 Å⁻¹ apart."]}, "run_times": {"this_property": ["HSE06 single point with band energies, 2 runs (9 atoms): 14 s (48 k-points, bands at 3 k-points) and 34 s (81 k-points, bands at 5 k-points) on 16 vCPUs (AMD EPYC).", "HSE06+SOC single point with band energies (9 atoms, 48 k-points, bands at 3 k-points): 1.9 min on 16 vCPUs (AMD EPYC).", "Together these used 44 vCPU-minutes."]}}